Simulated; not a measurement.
{"film": "amorphous As₂Se₃", "guest": "Sn", "charge": "0", "method": "Plane-wave PAW DFT in our DFT code, at Γ, in fixed periodic cells with one added atom of the guest. Many starts were proposed by a learned potential, and r²SCAN found every structure here, with a cutoff of 330 eV, coarse grids and a held total spin. Energies are single points at those structures, with a free spin and the program's search for lower electronic states, in r²SCAN, r²SCAN+rVV10 and PBEsol at 570 eV, and in HSE06 and DD-PBE0 at 510 eV. (The cutoffs are smooth, and the program's warnings quote their upper ends, 10% higher.) Another method may prefer another site, spin or path than r²SCAN's. DD-PBE0 is PBE0 with 1/ε∞ of exact exchange, here 0.13. A full shell with a wide gap was tested for a magnetic state only in r²SCAN. There is no spin–orbit coupling, and no thermal or zero-point term. A cell's highest filled and lowest empty Kohn–Sham levels are given where they lie at the guest, shifted for its images, which can put them outside the gap.", "cells": "The film is modelled by 6 periodic cells, with no surface, which were chosen from 10 for a low energy and a wide gap. First a learned NEP potential quenched them from the melt at a median rate of about 0.5 K/ps under 0.3 GPa, and the learned PET-MAD-S 1.6 annealed those. r²SCAN, in an earlier build of our DFT code, then aged each by keeping whichever of over 100 local disturbances lowered it, and r²SCAN+rVV10 relaxed it to zero stress. This record uses 2 of them.", "check_against_measurements": "This film and charge haven't been checked. In the method's main check, which it missed, singly charged ions' barriers in SiO₂ and As₂Se₃ were about a quarter too low. Six looser comparisons were from 56% too low to 31% too high, and four disputed or doubtful measurements were missed by factors of 2 to 9.", "known_errors": "Cells' barriers scatter by a median 21% of their mean. A missed chain leaves a barrier too high, and a missed site too low. Searched twice as hard from another seed, 11 barriers under 2.8 eV moved by a mean of 7% (37% at worst). Higher ones are usually too high: 11 moved by a mean of 12% (39% at worst), mostly downwards. The RPA, at r²SCAN's structures, differed from 113 full shells' barriers by a mean of 4%, and VASP's r²SCAN from 14 barriers by 1%. In cells four times as large, 9 barriers at charge +1 moved by a mean of 1.4%, and 3 other saddles weren't found again. Real films have rarer and deeper traps, and other defects, than a few small cells do.", "film_alone": {"atoms_in_a_cell": {"As": 42, "Se": 63}, "density_g_per_cm3": 4.47, "r²SCAN_permittivity_at_Γ_as_a_median_of_three_cells": {"static": 10.57, "optical": 7.47}, "gap_at_Γ_eV": {"r²SCAN": 1.52, "r²SCAN+rVV10": 1.5, "PBEsol": 1.23, "HSE06": 2.0, "DD-PBE0": 2.0}, "flaws_summed_over_these_cells": {"As with 4 bonds": 1, "Se with 3 bonds": 2, "Se with 1 bonds": 1}}, "definitions": "A cell's barrier is the highest top on the lowest chain of hops found that takes the guest from its lowest site to a site at least 10 Å away, and counts from the lowest site. The search, in r²SCAN, pulled the guest from the low sites in many directions, ran elastic bands between some of them, converged the saddles that mattered, and relaxed to both sides of each. The other methods were run only at the first site and r²SCAN's one or two highest tops, so they can miss their own highest. It's that atom's own barrier, with no field and no other defect. The charge is the whole cell's, and the barrier has no correction for its images. The film's strain energy is that of its atoms as they stand, with the guest taken away, over the untouched film. Its lasting change compares the last site with the first, each emptied and relaxed. Two of the film's atoms count as bonded up to 0.33 Å over their covalent radii's sum, unless both are Si, Ge, B or P and they share two or more N, O or C neighbours. A bond is listed as broken or made only if their distance also changes by over 0.5 Å, and a metal's contacts with metals, Si or Ge aren't listed.", "this_charge's_mean_energy_over_the_stablest_at_mid-gap_eV": {"r²SCAN": 0.0, "HSE06": 0.0}, "mean_barrier_eV": {"r²SCAN": 1.26, "r²SCAN+rVV10": 1.25, "PBEsol": 0.99, "HSE06": 1.25, "DD-PBE0": 1.16}, "methods_spread_percent_of_r²SCAN's": 21, "methods_agree_on_the_cells'_order": false, "rates": {"about": "log₁₀ of the rate a second of such a move, from each method's mean barrier, with an assumed prefactor of 10¹³ a second, no field, and the film and the charge unchanged. An error of 0.2 eV is 1.5 powers of ten at 400 °C.", "100 °C": {"r²SCAN": -4.0, "r²SCAN+rVV10": -3.9, "PBEsol": -0.4, "HSE06": -3.9, "DD-PBE0": -2.7, "r²SCAN's_slowest_and_fastest_cells": [-4.5, -3.5]}, "400 °C": {"r²SCAN": 3.6, "r²SCAN+rVV10": 3.6, "PBEsol": 5.6, "HSE06": 3.6, "DD-PBE0": 4.3, "r²SCAN's_slowest_and_fastest_cells": [3.3, 3.8]}}, "by_cell": {"cell 1": {"search": "178 pulls and 4 bands met 133 sites and 26 converged saddles, in 11,010 force calls, of which the last 3,771 gained little or nothing.", "barrier_eV": {"r²SCAN": 1.29, "r²SCAN+rVV10": 1.28, "PBEsol": 0.86, "HSE06": 1.27, "DD-PBE0": 1.12}, "r²SCAN": {"lowest_site": {"film's_bonds_changed": {"broken": {"As–Se": 6, "Se–Se": 1}, "made": {"As–Se": 4}}, "neighbours_Å": "Se 2.59, Se 2.61, As 2.68, Se 2.81, Se 3.15", "guest's_Bader_charge_e": 1.06, "cell's_moment_μB": 0, "film's_strain_energy_eV": 2.75, "atoms_within_3.6_Å_of_the_guest_xyz": "Se 0.96 -2.33 0.58; Se -2.09 0.70 1.39; As 0.50 1.37 -2.24; Se 1.90 1.55 1.37; Se -1.81 -2.09 -1.50; As -2.70 2.17 -0.39; Se 2.78 1.32 -1.77; As -1.23 -3.30 0.51"}, "highest_top": {"distance_from_the_lowest_site_Å": 6.9, "film's_bonds_changed_since_then": {"broken": {"As–Se": 4}, "made": {"As–Se": 4}}, "neighbours_Å": "Se 2.67, Se 2.91, Se 3.03, As 3.12", "guest's_Bader_charge_e": 0.94, "cell's_moment_μB": 0, "film's_strain_energy_eV": 2.48, "atoms_within_3.6_Å_of_the_guest_xyz": "Se -0.59 -2.45 0.88; Se 1.90 0.27 2.19; Se -2.94 0.71 0.06; As -0.45 0.35 3.07; Se 0.47 2.95 -1.36; Se 2.38 1.62 -1.72; As -2.85 -1.74 0.56"}, "hops": [{"top_eV": 0.91, "neighbours_at_the_top_Å": "Se 2.69, Se 2.80, Se 2.83, As 3.03", "next_site_eV": 0.57, "neighbours_there_Å": "Se 2.71, Se 2.72, Se 2.87, Se 3.13", "guest_moves_Å": 2.7, "film's_largest_move_Å": 1.7}, {"top_eV": 1.26, "neighbours_at_the_top_Å": "Se 2.78, Se 2.85, As 2.90, Se 3.08, As 3.13, Se 3.16", "next_site_eV": 1.11, "neighbours_there_Å": "Se 2.68, As 2.93, Se 3.01, Se 3.07, Se 3.14", "guest_moves_Å": 4.1, "film's_largest_move_Å": 2.7, "lesser_sites_passed": 5}, {"top_eV": 1.29, "neighbours_at_the_top_Å": "Se 2.67, Se 2.91, Se 3.03, As 3.12", "next_site_eV": 1.05, "neighbours_there_Å": "Se 2.74, Se 2.86, Se 2.90", "guest_moves_Å": 2.3, "film's_largest_move_Å": 2.2, "lesser_sites_passed": 3}, {"top_eV": 1.19, "neighbours_at_the_top_Å": "Se 2.71, Se 2.87, Se 2.92", "next_site_eV": 0.97, "neighbours_there_Å": "Se 2.66, Se 2.72, Se 2.88, As 3.13", "guest_moves_Å": 2.2, "film's_largest_move_Å": 0.7}], "film's_bonds_changed_at_the_end": {"broken": {"As–Se": 5}, "made": {"As–Se": 5}}, "lasting_change_in_the_film_eV": -0.36}}, "cell 2": {"search": "119 pulls and 8 bands met 145 sites and 20 converged saddles, in 9,118 force calls, of which the last 4,541 gained little or nothing.", "barrier_eV": {"r²SCAN": 1.22, "r²SCAN+rVV10": 1.23, "PBEsol": 1.11, "HSE06": 1.24, "DD-PBE0": 1.2}, "r²SCAN": {"lowest_site": {"film's_bonds_changed": {"broken": {"As–Se": 11, "Se–Se": 1}, "made": {"As–Se": 11}}, "neighbours_Å": "Se 2.70, Se 2.76, Se 2.95, As 3.06", "guest's_Bader_charge_e": 0.92, "cell's_moment_μB": 0, "film's_strain_energy_eV": 1.33, "atoms_within_3.6_Å_of_the_guest_xyz": "Se 2.22 1.53 -0.11; Se -1.05 2.29 -1.11; Se -0.22 -0.83 -2.82; As 0.16 1.44 2.69; Se -3.04 -0.75 -1.13; As -2.00 0.87 -2.69"}, "highest_top": {"distance_from_the_lowest_site_Å": 5.3, "film's_bonds_changed_since_then": {"broken": {"As–Se": 3}, "made": {"As–Se": 3}}, "neighbours_Å": "Se 2.66, As 2.86, Se 2.88", "guest's_Bader_charge_e": 0.91, "cell's_moment_μB": 0, "film's_strain_energy_eV": 1.7, "atoms_within_3.6_Å_of_the_guest_xyz": "Se -1.65 -1.49 -1.47; As 1.86 -2.17 -0.03; Se 0.04 1.40 2.51; Se -1.50 -1.97 2.29; Se 3.05 0.99 1.19"}, "hops": [{"top_eV": 0.64, "top_is": "the highest point of a pull or a band, as no saddle converged", "neighbours_at_the_top_Å": "Se 2.77, Se 2.80", "next_site_eV": 0.29, "neighbours_there_Å": "Se 2.72, Se 2.78, Se 2.97", "guest_moves_Å": 1.3, "film's_largest_move_Å": 2.5}, {"top_eV": 0.88, "neighbours_at_the_top_Å": "Se 2.68, Se 2.75, As 3.13", "next_site_eV": 0.1, "neighbours_there_Å": "Se 2.67, Se 2.71, Se 2.85, Se 3.09", "guest_moves_Å": 2.0, "film's_largest_move_Å": 1.8, "lesser_sites_passed": 1}, {"top_eV": 0.99, "neighbours_at_the_top_Å": "Se 2.60, Se 2.68, As 2.97, As 3.05", "next_site_eV": 0.69, "neighbours_there_Å": "Se 2.63, Se 2.67, Se 3.04, As 3.10", "guest_moves_Å": 2.2, "film's_largest_move_Å": 1.5, "lesser_sites_passed": 3}, {"top_eV": 1.22, "neighbours_at_the_top_Å": "Se 2.66, As 2.86, Se 2.88", "next_site_eV": 0.89, "neighbours_there_Å": "Se 2.69, Se 2.74, As 2.92", "guest_moves_Å": 1.8, "film's_largest_move_Å": 1.5}, {"top_eV": 1.07, "neighbours_at_the_top_Å": "Se 2.73, Se 2.94, Se 3.03", "next_site_eV": 0.07, "neighbours_there_Å": "Se 2.65, Se 2.88, Se 2.92, Se 3.07", "guest_moves_Å": 2.4, "film's_largest_move_Å": 1.8, "lesser_sites_passed": 2}, {"top_eV": 1.03, "neighbours_at_the_top_Å": "Se 2.70, Se 2.83, Se 2.91, Se 2.99, Se 3.10", "next_site_eV": 0.02, "neighbours_there_Å": "Se 2.70, Se 2.74, Se 3.03, Se 3.15", "guest_moves_Å": 4.9, "film's_largest_move_Å": 1.2}], "film's_bonds_changed_at_the_end": {"broken": {"As–Se": 7}, "made": {"As–Se": 6}}, "lasting_change_in_the_film_eV": 0.18}}}, "doubts": ["Some of these results are doubtful; see the notes after them."], "notes_on_the_results": {"doubts": ["At the lowest site in cell 1, the guest binds to or undoes a flaw of the cell's own (As with 4 bonds, Se with 3 bonds), which may hold some of the charge, and may be rarer in a real film.", "At the lowest site in cell 2, the guest binds to or undoes a flaw of the cell's own (Se with 1 bonds, Se with 3 bonds), which may hold some of the charge, and may be rarer in a real film."]}, "run_times": ["further relaxations at one charge, in r²SCAN at the searches' cutoff, in our DFT code, 2 runs (106 atoms): 127 to 176 s each on one H100.", "a stretch of the search for hops, in r²SCAN at the searches' cutoff, in our DFT code, 2 runs (106 atoms): 923 to 1,149 s each on one H100.", "single points in r²SCAN, with the search for lower states, in our DFT code, 8 runs (105 to 106 atoms): 373 to 3,378 s each on 8 vCPUs (AMD EPYC 9755).", "single points in r²SCAN, then r²SCAN+rVV10, then PBEsol, with the search for lower states, in our DFT code, 6 runs (106 atoms): 413 to 535 s each on 8 vCPUs (AMD EPYC 9755).", "single points in HSE06, then DD-PBE0, with the search for lower states, in our DFT code, 6 runs (106 atoms): 46 to 56 s each on one H100.", "relaxations of the film with the guest taken out, in r²SCAN at the searches' cutoff, in our DFT code, 2 runs (105 atoms): 904 to 1,034 s each on 4 vCPUs (AMD EPYC 9755).", "bands that could complete a lower chain, in r²SCAN at the searches' cutoff, in our DFT code (106 atoms): 62 s on one H100."]}